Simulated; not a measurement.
{"material": "amorphous Si₈₀Zn₂₀ oxide", "family": "silicate glasses and oxynitrides", "design": {"base": "Si", "second": "Zn", "second_percent": 20, "third": null, "third_percent": 0, "fourth": null, "fourth_percent": 0, "nitrogen": 0}, "nominal_atomic_percent": {"O": 64.29, "Si": 28.57, "Zn": 7.14}, "method": "One cell of this glass, which learned potentials quenched from the melt and DFT then relaxed. One cell's values scatter about the glass's. Springs kept the hot anions from pairing. So fast a quench leaves more disorder than a real glass has, and the composition may really crystallise or unmix. VASP then calculated the cells in r²SCAN+rVV10 at one k-point, without spin. A cell counts as relaxed if no force is over 0.15 eV/Å. A learned potential proposes how the ions follow a strain or a field, and directions in which it slides are pinned. That can leave one cell's modulus a fifth too high. The moduli are Voigt's averages, an upper bound. Neighbours are counted within 1.32 times the cation's usual distance to its three nearest anions, and their means are over the cations. The mean bond length averages each kind of bond's median. The formation energy is from the elements' crystals and molecules, whose runs had their own cutoff and k-meshes, with no correction. The electrons' responses are plain r²SCAN's. The spectrum is of independent electrons on a finer mesh, with the empty bands raised by HSE06's shift. Tauc's line is fitted where α is 30,000 to 200,000 per cm, and no gap is given where it ends well below the cells' lowest transitions. The index is at 633 nm, from ε∞ in a finite field, with that spectrum's dispersion.", "check_against_measurements": {"summary": "Against measurements on dense films and bulk glasses of oxides and oxynitrides, this method's mean error, and its root-mean-square error in a change, were: density 1% low and 5% (45 cases); Young's modulus 18% low and 21% (29 cases); index 1% high and 3% (34 cases); dielectric constant κ 3% low and 37% (76 cases); Tauc gap 13% low and 23% (31 cases, and 1 with no value). Over amorphous materials of all sorts, they were 1% high and 2% for 50 bond lengths, and 1% high and 13% for 53 coordination numbers. No formation energy or thermal conductivity was compared.", "properties": {"density": {"bar": "met", "least_change_taken_as_resolved": "12%"}, "Young's modulus": {"bar": "missed, with an error in a change of 21% (23% among films), against a bar of 11% and 64% for predicting no change", "least_change_taken_as_resolved": "26%"}, "refractive index": {"bar": "missed, with an error in a change of 4.1% among films, against a bar of 3.5% and 19% for predicting no change", "least_change_taken_as_resolved": "7%"}, "dielectric constant κ": {"bar": "missed, with an error in a change of 37% (45% among films), against a bar of 15% and 90% for predicting no change", "least_change_taken_as_resolved": "57%"}, "Tauc gap": {"bar": "missed, with an error in a change of 23%, against a bar of 9% and 39% for predicting no change", "least_change_taken_as_resolved": "26%"}, "mean bond length": {"bar": "missed, with an error in a change of 2.7% among films, against a bar of 2% and 22% for predicting no change", "least_change_taken_as_resolved": "4%"}, "mean coordination number": {"bar": "missed, with an error in a change of 13% (15% among films), against a bar of 10% and 69% for predicting no change", "least_change_taken_as_resolved": "17%"}}}, "atoms_in_the_cell": {"O": 63, "Si": 28, "Zn": 7}, "density_g_per_cm3": 2.657, "youngs_modulus_gpa": 47.368, "mean_coordination": 3.971, "mean_bond_length_angstrom": 1.685, "formation_energy_ev_per_atom": -2.749, "static_dielectric_constant": 5.779, "refractive_index": 1.527, "tauc_gap_ev": 4.614, "bulk_modulus_gpa": 22.725, "shear_modulus_gpa": 20.549, "electronic_dielectric_constant": 2.303, "hse06_gap_between_levels_at_gamma_ev": 4.82, "failures": [], "structure_from_the_learned_potential": {"cubic_cell_side_angstrom": 11.376, "positions_angstrom": {"O": [[4.333, 7.132, 6.023], [9.402, 5.212, 7.49], [4.497, 2.178, 7.786], [0.644, 10.834, 11.266], [7.487, 6.607, 11.308], [3.566, 0.432, 9.595], [2.883, 9.568, 10.975], [5.809, 8.939, 1.309], [7.272, 4.318, 1.103], [5.344, 6.109, 1.427], [6.133, 5.075, 6.36], [0.08, 9.757, 5.464], [5.384, 1.687, 1.84], [5.525, 5.914, 4.01], [0.13, 1.157, 9.242], [3.998, 2.136, 5.023], [6.077, 0.357, 8.438], [5.227, 2.338, 10.243], [7.031, 9.966, 6.788], [3.332, 0.318, 0.943], [5.557, 4.919, 10.517], [1.606, 6.841, 5.699], [4.895, 11.271, 6.066], [3.407, 4.23, 6.642], [0.179, 0.494, 4.038], [2.884, 2.347, 2.508], [6.868, 2.931, 4.31], [7.244, 1.239, 6.258], [8.959, 1.228, 4.229], [10.493, 8.78, 3.16], [1.217, 8.774, 1.597], [3.596, 3.812, 0.468], [10.702, 7.096, 1.009], [7.35, 9.093, 10.482], [8.571, 3.715, 10.148], [2.349, 11.285, 5.454], [1.202, 4.131, 1.607], [9.842, 0.24, 2.044], [9.5, 7.659, 10.07], [3.378, 5.022, 2.784], [7.236, 7.11, 8.731], [0.192, 2.044, 0.331], [9.617, 0.457, 10.851], [6.15, 9.398, 4.371], [10.412, 7.372, 5.381], [4.009, 0.026, 3.458], [10.794, 2.597, 2.831], [7.032, 7.414, 5.789], [7.54, 10.932, 0.937], [3.379, 3.996, 9.272], [0.135, 0.737, 6.661], [1.923, 2.328, 7.761], [11.306, 5.752, 10.075], [11.145, 4.879, 5.447], [8.999, 3.27, 5.778], [10.9, 3.166, 7.564], [0.641, 8.292, 10.468], [8.262, 2.09, 1.037], [9.988, 4.104, 0.941], [8.771, 9.344, 5.055], [0.558, 6.659, 3.357], [3.823, 7.675, 3.026], [5.36, 10.732, 10.879]], "Si": [[4.893, 1.244, 9.076], [6.402, 5.547, 0.369], [8.574, 3.576, 0.341], [0.415, 1.823, 7.818], [10.886, 7.141, 10.731], [10.26, 8.873, 4.767], [7.215, 9.046, 5.456], [4.506, 6.208, 2.772], [6.309, 0.026, 6.863], [7.877, 7.627, 10.073], [3.769, 10.924, 10.966], [3.956, 1.144, 2.195], [8.009, 2.152, 5.156], [4.443, 3.748, 10.483], [1.339, 9.372, 0.057], [10.115, 4.146, 6.516], [3.249, 3.203, 7.853], [0.056, 7.809, 2.251], [11.264, 3.221, 1.411], [10.287, 1.141, 3.306], [2.772, 3.819, 1.853], [11.213, 0.759, 10.771], [3.825, 0.564, 5.05], [6.514, 9.86, 0.246], [8.781, 0.52, 0.85], [0.728, 11.257, 5.42], [5.741, 6.432, 5.543], [0.216, 6.365, 4.947]], "Zn": [[9.911, 4.778, 9.369], [5.06, 9.422, 2.902], [2.957, 5.964, 6.704], [2.965, 7.669, 4.654], [5.241, 3.438, 5.556], [7.606, 5.862, 7.457], [6.735, 2.755, 2.419]]}}, "structure_relaxed_by_dft": {"cubic_cell_side_angstrom": 11.207, "positions_angstrom": {"O": [[4.333, 7.071, 6.401], [9.322, 5.204, 7.369], [4.537, 2.302, 7.596], [0.62, 10.63, 11.016], [7.396, 6.592, 0.141], [3.602, 0.585, 9.418], [2.88, 9.431, 10.559], [5.647, 8.748, 1.26], [7.07, 4.222, 1.06], [5.312, 6.008, 1.747], [6.016, 4.86, 6.539], [11.057, 9.709, 5.311], [5.231, 1.667, 1.796], [5.153, 5.672, 4.311], [0.044, 1.037, 8.985], [3.858, 2.074, 4.91], [6.107, 0.447, 8.333], [5.273, 2.508, 10.047], [6.991, 9.785, 6.672], [3.247, 0.214, 0.891], [5.353, 5.122, 10.472], [1.652, 6.99, 5.683], [4.882, 11.134, 6.005], [3.179, 4.234, 6.442], [0.349, 0.535, 3.822], [2.69, 2.237, 2.42], [6.796, 2.898, 4.252], [7.271, 1.218, 6.171], [8.913, 1.172, 4.143], [10.374, 8.659, 2.965], [1.325, 8.618, 1.451], [3.521, 3.73, 0.459], [10.67, 6.892, 0.931], [7.39, 8.991, 10.384], [8.326, 3.673, 9.856], [2.333, 10.921, 5.385], [1.123, 4.127, 1.443], [9.766, 0.226, 1.935], [9.392, 7.34, 9.866], [3.212, 4.874, 2.813], [7.004, 6.94, 8.743], [0.09, 2.019, 0.2], [9.382, 0.346, 10.608], [5.675, 8.981, 4.514], [10.232, 7.274, 5.203], [3.937, 11.153, 3.389], [10.583, 2.634, 2.704], [6.949, 7.176, 5.808], [7.389, 10.731, 1.085], [3.345, 4.081, 9.074], [0.153, 0.86, 6.397], [1.976, 2.221, 7.721], [0.092, 5.516, 9.858], [11.172, 4.887, 5.405], [9.001, 3.272, 5.608], [10.808, 3.2, 7.499], [0.682, 8.097, 10.162], [8.1, 2.035, 0.949], [9.743, 4.097, 0.785], [8.428, 9.094, 4.67], [0.68, 6.589, 3.287], [3.648, 7.551, 3.189], [5.345, 10.583, 10.673]], "Si": [[4.936, 1.39, 8.906], [6.247, 5.578, 0.533], [8.332, 3.516, 0.226], [0.444, 1.811, 7.654], [10.822, 6.901, 10.495], [9.986, 8.735, 4.541], [6.994, 8.779, 5.385], [4.29, 6.073, 2.976], [6.316, 0.039, 6.775], [7.785, 7.472, 10.008], [3.756, 10.785, 10.701], [3.816, 1.08, 2.138], [7.989, 2.142, 5.055], [4.371, 3.85, 10.319], [1.374, 9.194, 11.118], [10.07, 4.176, 6.388], [3.204, 3.235, 7.679], [0.175, 7.67, 2.148], [11.021, 3.226, 1.262], [10.215, 1.142, 3.18], [2.647, 3.737, 1.807], [10.974, 0.687, 10.522], [3.762, 0.497, 4.981], [6.434, 9.69, 0.268], [8.623, 0.471, 0.818], [0.709, 11.083, 5.247], [5.606, 6.239, 5.781], [0.347, 6.394, 4.881]], "Zn": [[9.884, 4.534, 9.19], [4.881, 9.232, 2.843], [2.783, 5.975, 6.825], [3.291, 7.943, 5.002], [5.126, 3.375, 5.46], [7.502, 5.607, 7.598], [6.585, 2.716, 2.381]]}}, "run_times": ["melt and quench on the learned potential PET-MAD-S 1.6 (with VASP's single points, to correct its pressure), 6 runs (98 to 101 atoms): 7,512 to 8,126 s each on 4 vCPUs (AMD EPYC).", "r²SCAN+rVV10 relaxation in VASP, 6 runs (98 to 101 atoms): 575 to 4,090 s each on 16 vCPUs (AMD EPYC, Intel Xeon).", "r²SCAN response to a field in VASP, 4 runs (98 to 101 atoms): 1,590 to 2,271 s each on 16 vCPUs (AMD EPYC).", "r²SCAN response to a field in VASP (again, by damped steps, as the Born charges had missed their sum rule), 4 runs (98 to 101 atoms): 1,680 to 2,824 s each on 16 vCPUs (AMD EPYC, Intel Xeon).", "r²SCAN+rVV10 force constants in VASP, 4 runs (98 to 101 atoms): 867 to 1,365 s each on 16 vCPUs (AMD EPYC, Intel Xeon).", "r²SCAN+rVV10 elastic constants in VASP, 6 runs (98 to 101 atoms): 1,898 to 3,241 s each on 16 vCPUs (AMD EPYC, Intel Xeon).", "HSE06 levels in VASP, 4 runs (98 to 101 atoms): 171 to 245 s each on 16 vCPUs (AMD EPYC, Intel Xeon).", "r²SCAN optical spectrum in VASP, 4 runs (98 to 101 atoms): 456 to 879 s each on 16 vCPUs (AMD EPYC, Intel Xeon)."]}